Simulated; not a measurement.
{"formula": "Mg2Pd4Al3", "space_group": "C2/m", "property": "electric field gradients and quadrupole couplings", "method": {"name": "r²SCAN", "program": "our DFT code", "known_error": "In our tests on 74 crystals, 83 quadrupole couplings of various elements lay typically 10% from the measured ones, and within 25% four times in five, though small ones can be far off."}, "notes": ["The gradients are for atoms at rest. Vzz is the tensor's principal value of largest size. A coupling is the size of eQVzz/h, for the isotope's tabulated quadrupole moment Q (Stone, IAEA, INDC(NDS)-0833, 2021). A site's number counts its element's sites in the structure's order."], "caution": "Some of these results are doubtful; see the notes after them.", "structure": {"cell": {"a": 7.588, "b": 4.471, "c": 8.338, "beta": 99.19}, "sites": [["Mg", "4i", 0.3662, 0, 0.2226], ["Pd", "4i", 0.0509, 0, 0.3298], ["Pd", "4i", 0.3172, 0, 0.8972], ["Al", "2a", 0, 0, 0], ["Al", "4i", 0.2694, 0, 0.5927]], "relaxed_in": "r²SCAN", "starting_structure": "a calculated one from the Alexandria database"}, "values": {"sites": {"Mg": {"Vzz_1e21_V_per_m2": 1.06, "asymmetry": 0.0, "isotope": "25Mg", "quadrupole_coupling_size_MHz": 5.09, "highest_NQR_line_MHz": 1.53}, "Pd1": {"Vzz_1e21_V_per_m2": 1.51, "asymmetry": 0.54, "isotope": "105Pd", "quadrupole_coupling_size_MHz": 24.1, "highest_NQR_line_MHz": 6.88}, "Pd2": {"Vzz_1e21_V_per_m2": 1.04, "asymmetry": 0.06, "isotope": "105Pd", "quadrupole_coupling_size_MHz": 16.6, "highest_NQR_line_MHz": 4.98}, "Al1": {"Vzz_1e21_V_per_m2": 0.61, "asymmetry": 0.36, "Vzz_axis": "at 88° to its shortest bond (to Pd)", "isotope": "27Al", "quadrupole_coupling_size_MHz": 2.18, "highest_NQR_line_MHz": 0.637}, "Al2": {"Vzz_1e21_V_per_m2": 2.21, "asymmetry": 0.95, "Vzz_axis": "at 63° to its shortest bond (to Pd)", "isotope": "27Al", "quadrupole_coupling_size_MHz": 7.84, "highest_NQR_line_MHz": 2.09}}}, "ground_state": {"method": "r²SCAN", "program": "our DFT code", "energy_above_hull_meV_per_atom": 59, "magnetic_order": "none"}, "notes_on_the_results": {"notes": ["By Löwdin's projections, Al1's p orbital along the axis of Vzz holds 0.83 electrons, and the two across it 0.90 each on average; Al2's p orbital along the axis of Vzz holds 0.76 electrons, and the two across it 0.88 each on average. These counts move charge from anions to cations, so they compare only between sites with like neighbours, and to about 0.03 electron. In our tests an imbalance of under 0.2 electron followed the gradient poorly.", "The gradient at Pd1 and Pd2 is what is left of large parts that cancel. In our repeats of gradients over 0.3 × 10²¹ V/m² that passed our other checks, our DFT code's and VASP's sizes differed by over a quarter at 3 of 36 sites of Pd and 12 of 55 of Pt.", "At Mg, Pd1 and Pd2, a coarser mesh of k-points may change the gradient by up to a quarter, or by 0.04 × 10²¹ V/m² where it is small.", "Where the asymmetry is near 1, Vzz's sign and axis say little."]}, "run_times": {"this_property": ["Our DFT code, r²SCAN single point with electric field gradients, 2 runs (9 atoms): 15 s (1,350 k-points) and 29 s (2,888 k-points) on 16 vCPUs (AMD EPYC).", "Our DFT code, r²SCAN single point (9 atoms, 605 k-points): 11 s on 16 vCPUs (AMD EPYC).", "Together these used 15 vCPU-minutes."]}}